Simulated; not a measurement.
{"formula": "ScPtGe", "space_group": "P6_3mc", "property": "electric field gradients and quadrupole couplings", "method": {"name": "r²SCAN", "program": "dft", "known_error": "These runs use's own PAW data, which differ from the ground state's."}, "notes": ["The gradients are for atoms at rest. Vzz is the tensor's principal value of largest size. A coupling is the size of eQVzz/h, for the isotope's tabulated quadrupole moment Q (Stone, IAEA, INDC(NDS)-0833, 2021).", "Spin–orbit coupling is left out, which can move the gradients at and beside Pt. In our tests it moved some heavy elements' by next to nothing, and Bi's in Bi₂Se₃ by over half.", "We haven't compared a gradient at Pt with measurement, so the known error doesn't cover it."], "caution": "Some of these results are doubtful; see the notes after them.", "values": {"sites": {"Sc": {"Vzz_1e21_V_per_m2": 0.97, "asymmetry": 0.0, "isotope": "45Sc", "quadrupole_coupling_size_MHz": 5.17, "highest_NQR_line_MHz": 1.11}, "Pt": {"Vzz_1e21_V_per_m2": 14.1, "asymmetry": 0.0, "Vzz_axis": "along c (towards a neighbouring Ge)"}, "Ge": {"Vzz_1e21_V_per_m2": 9.27, "asymmetry": 0.0, "isotope": "73Ge", "quadrupole_coupling_size_MHz": 43.9, "highest_NQR_line_MHz": 7.32}}}, "structure": {"cell": {"a": 4.266, "c": 6.655}, "sites": [["Sc", "2a", 0, 0, 0], ["Pt", "2b", "1/3", "2/3", 0.1992], ["Ge", "2b", "1/3", "2/3", 0.7874]], "relaxed_in": "r²SCAN", "starting_structure": "a calculated one from the Open Quantum Materials Database"}, "ground_state": {"method": "r²SCAN", "program": "dft", "energy_above_hull_meV_per_atom": 38, "magnetic_order": "none"}, "notes_on_the_results": {"notes": ["By Löwdin's projections in the DFT code, Pt's d orbitals hold 8.97 electrons, and dxy + dx²−y² − (dxz + dyz)/2 − dz² is −0.08, with z along the axis of Vzz. These counts move charge from anions to cations, so they compare only between sites with like neighbours, and to about 0.03 electron. A positive imbalance makes Vzz more positive, but uneven p orbitals, which aren't counted, often outweigh it.", "The gradient at Pt is what is left of large parts that cancel.", "At Sc and Ge, a coarser mesh of k-points may change the gradient by up to a quarter, or by 0.04 × 10²¹ V/m² where it is small.", "The remaining notes are on the crystal's structure and ground state.", "The crystal lies 38 meV per atom above another structure of this formula, one from the Materials Project in space group Pnma."]}, "run_times": {"this_property": ["r²SCAN single point with electric field gradients (6 atoms, 4,693 k-points): 58 s on 4 vCPUs (Intel Xeon).", "r²SCAN single point with electric field gradients on a coarser k-mesh as a check (6 atoms, 2,250 k-points): 53 s on 4 vCPUs (Intel Xeon).", "r²SCAN single point (6 atoms, 1,152 k-points): 40 s on 4 vCPUs (Intel Xeon).", "Together these used 10 vCPU-minutes."]}}